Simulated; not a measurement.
{"property": "adsorption energy", "adsorbate": "AlMeCl2", "adsorbate_name": "dichloro(methyl)aluminium", "adsorbate_formula": "CH3AlCl2", "surface": "bare monoclinic HfO₂(-111)", "series": ["Adsorption of the methylaluminium chlorides on bare monoclinic HfO₂(-111), changing the number of Cl", "Adsorption of compounds of Al on bare monoclinic HfO₂(-111), changing the ligands", "Adsorption of AlMeCl2 on bare oxides, changing the oxide", "Adsorption of AlMeCl2 on monoclinic HfO₂(-111), changing how the surface is ended"], "definition": "The energy of the slab with one adsorbate, less those of the relaxed clean slab and the free adsorbate, so that a negative one means binding. It has no zero-point, thermal or spin–orbit term.", "method": "Plane-wave PAW DFT, with a dipole correction and Gaussian smearing of 0.01 eV, extrapolated to none. r²SCAN+rVV10 relaxed the slabs at a cutoff of 570 eV with the Γ point. rev-vdW-DF2, RPBE-D3, HSE06-D3 and ωB97M-V are self-consistent single points on those structures, at 510 eV (570 for ωB97M-V). D3 is the dftd3 library's, with zero damping for RPBE and Becke–Johnson damping for HSE06. The free adsorbate is in a box, at Γ. The DFT code's cutoffs are the middle of a smooth edge, and its single points have its search for lower electronic states. The slab's runs have no spin, and that with the adsorbate was tested for a magnetic state.", "slab": "The slab was cut from the bulk crystal, with 3 trilayers, of which the lowest is held. Its back is bare and relaxed. Its cell has 72 O and 36 Hf, and one adsorbate on one side, which is 0.76 per nm².", "search": "The learned potential PET-MAD with D3 and another learned potential proposed poses from 240 starts and 48 further moves. DFT took a few steps in 10 trials, and went on to relax 3. The search was for the whole molecule, and didn't look for its reactions, whose products may lie much lower. Starts were put in contact, so a barrier may lie between the gas and a structure here.", "known_errors": "Against 25 measured energies of small molecules on bare MgO, TiO₂ and ZnO, r²SCAN+rVV10 passed our check. It missed them by 0.12 eV on average (20% of their mean), always binding too strongly, and changes between like cases by 0.08 eV (23%). The other methods' errors in the energies were 9% in rev-vdW-DF2, 17% in RPBE-D3, 24% in HSE06-D3 and 19% in ωB97M-V. None of those adsorbates had Al or Cl, so this case counts as unchecked. In 76 adsorptions of molecules on silicon and, less often, its oxide and nitride, mostly weak ones, the mean differences from our values corrected to CCSD(T) were 8% (0.05 eV) for r²SCAN+rVV10, 10% for rev-vdW-DF2, 12% for ωB97M-V, 15% for RPBE-D3 and 17% for HSE06-D3. In 70 random cases, two searches that were at least as thorough as this one differed by over 0.05 eV in five (by up to 1.2 eV, or about 50%), and in a sixth only one of them found a minimum with the molecule whole. So a lower structure is missed in a few per cent or more. In 25 cases, 1.3 to 2 times the area moved the energy by 0.02 eV on average (1%), and 0.19 at most. In 27 cases on nine crystalline faces, a slab half as thick again moved it by 0.01 eV on average (1%) and 0.08 at most, but on rutile TiO₂(110) the thickness moved it by up to 0.3 eV (12%).", "notes": ["The energies count from a single molecule, but its vapour can be largely dimers or larger clusters, from which it would bind less strongly."], "adsorption_energy_eV": {"r²SCAN+rVV10": -3.44, "rev-vdW-DF2": -3.01, "RPBE-D3": -2.76, "HSE06-D3": -3.6, "ωB97M-V": -3.53}, "agreement": "The 5 functionals agree on the sign. They span 0.84 eV, or 24% of r²SCAN+rVV10's value.", "log10_of_the_desorption_rate_per_s": {"about": "Only an estimate, which takes the binding energy for the barrier. Its prefactor of 1e16 per second is assumed, and could be off by two or three powers of ten. Each 0.1 eV of error in the energy is about another, and r²SCAN+rVV10 mostly binds too strongly, so the true rate is probably higher, and may lie outside the range. A reaction may come first.", "150 °C": {"r²SCAN+rVV10": -25, "range_over_the_functionals": [-27, -17]}, "300 °C": {"r²SCAN+rVV10": -14, "range_over_the_functionals": [-16, -8]}}, "in_r²SCAN+rVV10": {"geometry": {"about": "A bond here is a distance within 0.4 Å of the sum of two covalent radii, or 0.3 Å with H.", "binding": "Its Al is bonded to 1 O of the surface; 2 of its Cl are each bonded to 1 Hf of the surface.", "bonds_to_the_surface": {"adsorbate Al (which had bonds to 1 C and 2 Cl) to surface O (which had bonds to 2 Hf)": {"ang": [1.75], "bond_index_ICOBI": [0.61]}, "adsorbate Cl (which had bonds to 1 Al) to surface Hf (which had bonds to 6 O)": {"ang": [2.72, 2.74], "bond_index_ICOBI": [0.36, 0.34]}}, "height_of_its_lowest_Cl_over_the_outermost_O_ang": 1.53, "its_most_changed_bonds_free_and_adsorbed_ang": {"Al–Cl": [[2.087, 2.244], [2.087, 2.234]], "Al–C": [[1.923, 1.931]], "C–H": [[1.09, 1.094], [1.093, 1.092], [1.092, 1.093]]}, "angles_free_and_adsorbed_deg": {"at its bonded Al": [[116.7, 121.2, 122.1], [107.5, 109.4, 115.4]]}, "largest_move_in_the_slab_but_for_H_ang": {"O": 0.17}, "shortest_distance_to_its_periodic_images_ang": 8.46}, "parts_of_the_energy_eV": {"straining_the_slab": 0.83, "straining_the_adsorbate": 0.92, "joining_the_two_in_those_shapes": -5.19}, "rVV10's_term_within_the_whole_eV": -0.42, "bader_charges_e": {"net_on_the_adsorbate's_atoms": 0.1, "at_its_closest_bonds_before_and_after": {"adsorbate Al (which had bonds to 1 C and 2 Cl)": [2.39, 2.46], "surface O (which had bonds to 2 Hf)": [-1.25, -1.5], "adsorbate Cl (which had bonds to 1 Al)": [-0.83, -0.8], "surface Hf (which had bonds to 6 O)": [2.69, 2.72]}}, "dipole_of_the_free_adsorbate_debye": 2.0, "shift_of_the_vacuum_level_on_adsorption_eV": 0.32, "other_relaxed_structures": [{"binding": "Its Al is bonded to 1 O of the surface; 2 of its Cl are each bonded to 1 Hf of the surface.", "closest_bonds": ["adsorbate Al (which had bonds to 1 C and 2 Cl) to surface O (which had bonds to 2 Hf), 1.74 Å", "adsorbate Cl (which had bonds to 1 Al) to surface Hf (which had bonds to 6 O), 2.74 Å"], "energy_from_the_same_zero_eV": -3.41}], "structure": {"about": "In Å, from the slab's nearest atom, with z along the outward normal.", "cell_ang": [[11.87, 0.0, 0.0], [-4.945, 11.033, 0.0], [0.0, 0.0, 30.0]], "adsorbate": ["Al -0.46 -0.52 1.61", "C 0.82 -0.49 3.05", "H 0.37 -0.77 4.00", "H 1.25 0.51 3.17", "H 1.65 -1.18 2.86", "Cl -2.12 0.97 1.76", "Cl -1.40 -2.56 1.50"], "nearest_atoms_of_the_slab": ["O 0.00 0.00 0.00", "Hf -1.63 1.07 -0.92", "Hf -2.16 -2.90 -1.12", "O -2.74 -0.84 -0.70", "O -2.70 2.95 -0.56", "O -0.13 -2.34 -1.34", "O -0.92 -4.67 -1.00", "O -3.36 -4.49 -0.49", "Hf 1.11 -0.73 -1.59", "O 2.89 -0.78 -0.50", "O -0.26 2.66 -0.92"]}}, "orbital_levels_from_the_vacuum_eV": {"about": "A thin slab's edges differ from a thick crystal's, and may be those of either face. An empty level within 1.2 eV of the vacuum is left out.", "r²SCAN+rVV10": {"clean_slab_over_the_whole_zone": {"highest_filled": -6.84, "lowest_empty": -2.36}, "free_adsorbate": {"highest_filled": -7.84, "lowest_empty": -1.33}, "clean_slab_on_the_mesh": {"highest_filled": -6.86, "lowest_empty": -2.3}, "with_the_adsorbate_on_the_mesh": {"highest_filled": -7.18, "lowest_empty": -2.63, "shares_of_those_on_the_adsorbate": [0.0, 0.0]}}, "HSE06": {"clean_slab_over_the_whole_zone": {"highest_filled": -7.52, "lowest_empty": -1.91}, "free_adsorbate": {"highest_filled": -8.48, "lowest_empty": -1.29}, "with_the_adsorbate_on_the_mesh": {"highest_filled": -7.88, "lowest_empty": -2.19, "shares_of_those_on_the_adsorbate": [0.0, 0.01]}}}, "runs_below": "They are those on the slab with its adsorbate, and any that ran out of memory. The references' had like inputs, and are left out with their warnings. The first steps were stopped after six on purpose, which the DFT code can call a failure.", "run_times": ["relaxations with a learned potential, and not DFT (115 atoms): 42 s on one shared H100.", "search for poses with the learned potential PET-MAD-S 1.6.0 and D3 (115 atoms): 1,605 s on 16 vCPUs (AMD EPYC).", "r²SCAN+rVV10 first steps from several poses in the DFT code, 3 runs (115 atoms): 399 to 1,266 s each on 8 vCPUs (AMD EPYC, Intel Xeon).", "r²SCAN+rVV10 relaxation (115 atoms): 218 s on 8 vCPUs (Intel Xeon).", "run in the DFT code that needed more memory, 3 runs: 198 to 1,314 s each on 8 vCPUs (AMD EPYC, Intel Xeon).", "r²SCAN+rVV10 single point, 2 runs (115 atoms): 270 to 325 s each on 16 vCPUs (AMD EPYC, Intel Xeon).", "rev-vdW-DF2 and RPBE single points (115 atoms): 208 s on 8 vCPUs (Intel Xeon).", "HSE06 single point (115 atoms): 1,325 s on 8 vCPUs (Intel Xeon).", "ωB97M-V single point (115 atoms): 4,352 s on 16 vCPUs (Intel Xeon)."]}